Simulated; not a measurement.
{"title": "Selective deposition: InCp [(cyclopentadienyl)indium] on a layer of the inhibitor aniline on bare Mo(110)", "layer": {"each_molecule_binds_by": "aniline → C₆H₆N* + ½ H₂", "molecules_in_the_full_cell": 4, "molecules_per_nm2": 2.6, "note": "The layer is taken as given here, whether or not it would form and last at a process's temperature."}, "notation": "A star marks what is bound to the surface, and an inhibitor's group is written as its formula in square brackets.", "series": [{"series": "Selective deposition: InCp [(cyclopentadienyl)indium] on a layer of aniline on each surface", "what_changes": "the surface"}, {"series": "Selective deposition: each precursor on a layer of aniline on bare Mo(110)", "what_changes": "the precursor"}, {"series": "Selective deposition: InCp [(cyclopentadienyl)indium] on a layer of each inhibitor on bare Mo(110)", "what_changes": "the inhibitor"}], "method": {"slab": "The slab was cut from the bulk crystal, with 4 atomic layers. The lowest 2 are held at the bulk's places. Its pattern was then repeated in a wider cell. Learned potentials proposed the layer's packing. For this record DFT relaxed all but the 44 held atoms of the slab's 140 (Mo₈₈C₂₄H₂₄N₄), in a periodic cell of 12.96 by 13.34 Å at 117° (1.54 nm²) that is 27.5 Å high. Those atoms and that height are the full layer's.", "dft": "Plane-wave PAW DFT, with a cutoff of 510 eV (around which the plane waves fade out), a 2×2 mesh of k-points shifted from Γ by 0.5 and 0.5 of a step, Gaussian smearing of 0.2 eV and a dipole correction. Each gas is one molecule in a box, at the same cutoff. Structures were converged on r²SCAN+rVV10's own forces, to 0.05 eV/Å, or at worst 0.1, unless a doubt says otherwise, by our optimiser, in which a learned potential only chooses the next point. Each energy is then a single point with a search for lower electronic states, magnetic ones included. The values in optB88-vdW and rev-vdW-DF2 are such single points on r²SCAN+rVV10's structures, and not those methods' own minima or saddles.", "search": "The structures were proposed by the potential PET-MAD (PET-MAD-S 1.6, learned from r²SCAN without spin), with D3(BJ) added. For binding, the whole precursor was dropped on the layer from up to 32 starts, and the lowest were briefly annealed with the layer. A reaction's own start counts as bound too, unless the potential's way in to it has a hump that would hinder it. A lower start behind such a hump is noted, or listed as a reaction if it binds by over 1.8 eV. Each search's energies count from the lowest, in DFT, of a few forms of the layer alone, among them any lower one that it had itself made. These reactions were searched, unless a note says otherwise: the sort that is fastest on the clean face and up to two others, at the roomiest places that the layer leaves, and the likeliest of a few sorts of attack on the inhibitor. For each, the precursor was lowered into the layer from up to 32 starts, held with its bonds half made, and annealed. The lowest structures were climbed to saddles, or scanned along those bonds. Where the top was low, the precursor was also drawn back out by stages, to look for a higher point on its way in. DFT then converged the best path's top and its products, but didn't follow the path between them. A saddle has a negative curvature in DFT along the reacting bonds, and may have soft unstable motions besides. Where none was reached, the top is a structure that springs held, without the springs' energy, which can lie above or below the true saddle. Where the way in has a top too, the values are for the one whose free energy at 500 K is estimated to be higher, and each rate takes whichever is higher by its own method and temperature. A second learned potential also annealed some of the best structures, and its structure is used where DFT found that clearly lower. A lower pose or path, or another reaction altogether, may exist.", "states": "All of these are r²SCAN+rVV10's, unless a key names another method. An atom's number is its place in the cell, and a bonded neighbour is any atom within about 1.3 times the sum of the covalent radii, which at a saddle can be a mere contact. Energies count from the surface before the step, with any arriving gas far away. The dipole is the whole cell's, and is positive where its positive end is on top. The room above a site is the mean distance to the inhibitors' nearest heavy atom from points 1.5, 3 and 4.5 Å above it, each counted up to 6 Å. Positions are those of the precursor and the atoms that hold it, with the vacuum along +z.", "rates": "Rates are by transition-state theory, from each named method's energies on r²SCAN+rVV10's structures, with a value for each temperature. The spread is the range of the methods' logarithms. rev-vdW-DF2 and optB88-vdW are close kin, so their agreement shows little. Gases are ideal, with their translation, rigid rotation, symmetry number and spin. Estimated vibrations come from a rule of ours, which turns a gas's rigid motions into soft vibrations and is fitted to calculated ones, so their prefactors are only typical ones. On 919 calculated states, most of them outside that fit, it misses the free energy's thermal part by 12% on average (about 13-fold in a rate at 280 °C), and by far more with bulky ligands, so it's shifted to match a like calculated state where there is one. For a bulky precursor that is bonded or reacting on an insulator's layer, that shift instead comes from fits of ours to how tightly its structure is held, made on about 4,000 calculated states. With each face left out in turn, they miss those states' thermal part by 5% on average (about threefold in a rate at 250 °C). They're less sure in the most crowded states, and at a top that is no saddle. On a conductor's layer the same fits are used, and are less sure, since they were made on insulators. They're corrected there by half of their mean miss on the clean face, for that precursor or else for others. Every site is taken to cover 0.2 nm², to match the calculated one, to ignore its neighbours and to trap each molecule that strikes it while it's empty. Desorption follows from that by detailed balance. “At once” marks a constant over kT/h, about 10¹³ s⁻¹, where this theory fails and no spread is given. A reaction's rate is how fast an unreacted site is converted for good, if that were its only reaction. A product can fall back until its by-product leaves, or until a further step uses it up, which is assumed to take a second. Only the time that a site spends unreacted is counted, so a rate can exceed that step's. An H atom that splits off an arriving molecule on a metal is assumed not to return. The rate includes the wait for a molecule, so it can't exceed the collisions, and methods that all reach that limit may still differ on the barrier. Tunnelling, other conformers and a weakly bound molecule's free gliding are left out, so the spread isn't the whole error. These are single steps on an ideal face, and not rates of growth."}, "known_errors": ["This method's transition states missed our check against measurements: r²SCAN+rVV10 put 18 of 19, mostly of small molecules on silicon and metals, lower against the gas than experiments do, and was off by 0.38 eV on average (76% of their mean size, or 3.7 decades in a rate at 250 °C), and rev-vdW-DF2 by 0.30 eV (59%). A second check judged r²SCAN+rVV10's mean errors by pass marks that we fixed beforehand. Its measurements are mostly of small molecules, and its desorptions mostly of weakly bound ones, near 200 K. The 55 free-energy barriers to desorption from metals were 22% off, mostly too high, which passes, but is no better than guessing one value for all (rev-vdW-DF2 was 30% off, mostly too low, and misses). Without Au and Ag r²SCAN+rVV10's error is 32%, which would miss. The 31 on bare oxides and graphite were 18% off, which passes (rev-vdW-DF2 was 29% off, and misses). The 20 prefactors of desorption were 1.5 decades off, mostly too high, which only just passes, but is no better than guessing one value for all. The 16 free-energy barriers to a first reaction on metals were 26% off, mostly too low, which misses (rev-vdW-DF2 was 26% off, mostly too low, and misses). The 14 free-energy barriers to a layer's decomposition on metals were 51% off, mostly too high, which misses, and is no better than guessing one value for all (rev-vdW-DF2 was 50% off, and misses). The worst was four times too high, in a perfect layer that left its fragments no free site, and 3 more layers gave no value. The 10 chances that a precursor reacts at a collision were 4.2 decades off, too high in 8, which misses, and is no better than guessing one value for all (rev-vdW-DF2 was 4.0 decades off, too high in 8, and misses). About half of those references are our estimates from the dose that saturates a face, whereas the calculation is for its best site. The 12 chances that H₂ or CH₄ reacts at a collision with a metal were 1.6 decades off, too high in 12, which passes (rev-vdW-DF2 was 1.0 decades off, too high in 10, and passes). The 43 full layers' densities were 27% off, which misses. On metals the outcome was right for 42 of 43 molecules that react on heating, and 18 of 27 that leave whole, which misses. Another 5 of its slowest cases hadn't ended. No rate was checked for a precursor of Mo, Ru or Hf, on a native oxide, or for any precursor on a layer.", "The layer is one packing in a small periodic cell, on an ideal slab, and a missing molecule repeats in every cell. A real layer has a range of gaps, and boundaries and dirt, and can spread aside to make room. A co-reactant can also change it, as by hydrolysing a silane's remaining ligands. So these numbers don't say whether a real film grows. No barrier in a layer has been checked against a measurement.", "Forty cases on layers were searched again, from another seed and with twice the effort. In r²SCAN+rVV10, 76 bound states moved by 0.06 eV on average (5% of the binding), and three were lower by 0.2 to 0.9 eV. 126 reactions' tops moved by 0.15 eV (13% of their mean distance from the gas's level): 12 were lower by 0.2 to 1.3 eV, and 14 higher by 0.2 to 1.0. So the fastest rate at 250 °C moved over a hundredfold on 17 of 75 faces. Both searches share their potentials and their rules for sites, and can miss the same path.", "Outside the rates, energies are electronic ones, extrapolated to no smearing, with no zero-point, thermal or entropy terms and no spin–orbit coupling. They hold for this slab and coverage, and the slab's size wasn't varied for this case.", "These are calculated steps on ideal slabs, and no forecast of whether or where a film grows, even where the methods agree. A rule that we built on such steps called 22 of 50 published cases of selective deposition rightly (44%), where always saying “no selectivity” gets 25."], "on_the_full_layer": {"the_layer_alone": {"room_above_the_roomiest_site_Å": 2.8, "work_function_eV": 3.11, "dipole_e_Å": 1.47}, "binding": {"value": {"quantity": "adsorption energy of the whole precursor, which is negative where it binds", "eV": {"r²SCAN+rVV10": -0.57, "optB88-vdW": -0.63, "rev-vdW-DF2": -0.49}, "agreement": "The slab's 3 methods with dispersion agree on the sign, and span 0.14 eV, or 25% of r²SCAN+rVV10's value."}, "held_by": "no bond or hydrogen bond, going by distances", "shortest_distances_Å": {"its C to an inhibitor's H": 2.74}, "height_of_its_In_above_the_undisturbed_layer's_highest_heavy_atom_Å": 5.1, "bader_charge_of_the_bound_molecule_e": 0.02}, "reactions": [{"sort": "scission of its In–C₅H₅ bond", "equation": "InCp → In* + C₅H₅*", "outcome": "Its products didn't keep their bonds as DFT relaxed them."}, {"sort": "scission of one of its C–H bonds", "equation": "InCp → C₅H₄In* + H*, by C–H scission", "outcome": "DFT converged a saddle.", "doubts": ["Some of these results are doubtful; see the notes after them."], "values": [{"quantity": "energy of the saddle, from the layer and the gas apart", "eV": {"r²SCAN+rVV10": 1.64, "optB88-vdW": 1.28, "rev-vdW-DF2": 1.64}, "agreement": "The slab's 3 methods with dispersion agree on the sign, and span 0.36 eV, or 22% of r²SCAN+rVV10's value."}, {"quantity": "barrier, from the bound precursor to the saddle", "eV": {"r²SCAN+rVV10": 2.2, "optB88-vdW": 1.91, "rev-vdW-DF2": 2.13}, "agreement": "The slab's 3 methods with dispersion span 0.29 eV, or 13% of r²SCAN+rVV10's value."}, {"quantity": "that top less the same reaction's on the clean face, each from its own reactants apart, in its own cell and at its own best site, which needn't be the same one", "eV": {"r²SCAN+rVV10": 4.02, "optB88-vdW": 3.1, "rev-vdW-DF2": 3.64}, "agreement": "The slab's 3 methods with dispersion agree on the sign, and span 0.92 eV, or 23% of r²SCAN+rVV10's value."}, {"quantity": "reaction energy with all the products on the surface, from the layer and the gas apart", "eV": {"r²SCAN+rVV10": -0.06, "optB88-vdW": -0.28, "rev-vdW-DF2": 0.05}, "agreement": "The slab's 3 methods with dispersion disagree on the sign, and span 0.33 eV, about a value near zero."}], "states": [{"state": "the reaction's top", "energy_eV": 1.64, "lengths_Å": {"C143–H148": 1.26, "H148–Mo68": 1.92, "C143–Mo68": 2.45}, "height_of_its_In_above_the_undisturbed_layer's_highest_heavy_atom_Å": 2.3, "bonded_neighbours_Å": {"Mo68": "H148 1.92, N89 2.28, C143 2.45, 10 Mo at 2.65 to 3.36", "C143": "H148 1.26, C144 1.43, C142 1.44, Mo68 2.45, In141 2.70", "H148": "C143 1.26, Mo68 1.92, Mo86 2.13"}, "bader_charges_e": {"Mo68": 0.45, "C143": -0.33, "H148": -0.11}, "work_function_eV": 3.0, "dipole_e_Å": 1.56}, {"state": "the products on the surface", "energy_eV": -0.06, "lengths_Å": {"C143–H148": 3.04, "H148–Mo68": 4.33, "C143–Mo68": 2.18}, "height_of_its_In_above_the_undisturbed_layer's_highest_heavy_atom_Å": 2.0, "bonded_neighbours_Å": {"Mo68": "C143 2.18, N89 2.29, 10 Mo at 2.66 to 3.23", "C143": "C142 1.45, C144 1.46, Mo68 2.18, Mo86 2.50, Mo88 2.62, In141 2.70", "H148": "Mo86 1.91, Mo81 1.97, Mo85 2.01"}, "bader_charges_e": {"Mo68": 0.53, "C143": -0.52, "H148": -0.47}, "work_function_eV": 3.01, "dipole_e_Å": 1.55}], "notes_on_the_results": {"doubts": ["Its saddle wasn't followed down to the reactants and the products.", "The search moved inhibitors by up to 4.6 Å across the face, and the energies include that. No barrier to those moves was calculated, so the layer may block more than this shows."]}}, {"sort": "an attack at the inhibitor's own N–H", "equation": "[C₆H₅N]H* + InCp → [C₆H₅N]In* + CpH", "outcome": "DFT converged a saddle. On the way in between the inhibitors, the potential found no hump that lay above both its own top of the reaction and a level 1.1 eV under the gas.", "doubts": ["Some of these results are doubtful; see the notes after them."], "values": [{"quantity": "energy of the saddle, from the layer and the gas apart", "eV": {"r²SCAN+rVV10": 1.17, "optB88-vdW": 1.08, "rev-vdW-DF2": 1.21}, "agreement": "The slab's 3 methods with dispersion agree on the sign, and span 0.13 eV, or 11% of r²SCAN+rVV10's value."}, {"quantity": "barrier, from the bound precursor to the saddle", "eV": {"r²SCAN+rVV10": 1.73, "optB88-vdW": 1.71, "rev-vdW-DF2": 1.71}, "agreement": "The slab's 3 methods with dispersion span 0.02 eV, or 1% of r²SCAN+rVV10's value."}, {"quantity": "reaction energy with all the products on the surface, from the layer and the gas apart", "eV": {"r²SCAN+rVV10": 0.39, "optB88-vdW": 0.26, "rev-vdW-DF2": 0.43}, "agreement": "The slab's 3 methods with dispersion agree on the sign, and span 0.17 eV, or 44% of r²SCAN+rVV10's value."}, {"quantity": "reaction energy with its last product in the gas, from the layer and the gas apart", "eV": {"r²SCAN+rVV10": 0.92, "optB88-vdW": 0.84, "rev-vdW-DF2": 0.87}, "agreement": "The slab's 3 methods with dispersion agree on the sign, and span 0.08 eV, or 9% of r²SCAN+rVV10's value."}], "states": [{"state": "the reaction's top", "energy_eV": 1.17, "lengths_Å": {"H96–C142": 1.34, "In141–N89": 2.43, "N89–H96": 1.46, "In141–C142": 3.08, "In141–C143": 2.95, "In141–C144": 2.83, "In141–C145": 2.95, "In141–C146": 3.13}, "height_of_its_In_above_the_undisturbed_layer's_highest_heavy_atom_Å": 1.9, "bonded_neighbours_Å": {"N89": "C90 1.41, Mo72 2.13, In141 2.43", "H96": "C142 1.34", "In141": "N89 2.43", "C142": "H147 1.09, H96 1.34, C146 1.45, C143 1.46"}, "bader_charges_e": {"N89": -1.25, "H96": 0.29, "In141": 0.66, "C142": -0.17}, "work_function_eV": 3.27, "dipole_e_Å": 1.33}, {"state": "the products on the surface", "energy_eV": 0.39, "lengths_Å": {"H96–C142": 1.1, "In141–N89": 2.32, "N89–H96": 4.51, "In141–C142": 4.54, "In141–C143": 3.57, "In141–C144": 3.95, "In141–C145": 5.04, "In141–C146": 5.32}, "height_of_its_In_above_the_undisturbed_layer's_highest_heavy_atom_Å": 1.1, "bonded_neighbours_Å": {"N89": "C90 1.42, Mo72 2.10, Mo68 2.18, Mo69 2.33, In141 2.32", "H96": "C142 1.10", "In141": "N89 2.32, C90 2.71, Mo72 3.51", "C142": "H147 1.10, H96 1.10, C146 1.49, C143 1.49"}, "bader_charges_e": {"N89": -1.38, "H96": 0.05, "In141": 0.65, "C142": 0.01}, "work_function_eV": 2.9, "dipole_e_Å": 1.65}, {"state": "the surface without what leaves", "energy_eV": 0.92, "lengths_Å": {"In141–N89": 2.31}, "height_of_its_In_above_the_undisturbed_layer's_highest_heavy_atom_Å": 1.1, "bonded_neighbours_Å": {"N89": "C90 1.42, Mo72 2.10, Mo68 2.17, Mo69 2.31, In141 2.31", "In141": "N89 2.31, C90 2.70, Mo72 3.47"}, "bader_charges_e": {"N89": -1.39, "In141": 0.63}, "work_function_eV": 3.04, "dipole_e_Å": 1.53}], "positions_Å": {"the reaction's top": "Mo72 1.67 10.75 12.84; N89 2.11 10.41 14.89; C90 2.45 9.06 14.74; H96 3.05 10.80 15.94; In141 0.71 10.69 16.85; C142 3.78 10.87 17.06; C143 3.31 9.75 17.87; C144 2.58 10.24 18.93; C145 2.61 11.68 18.88; C146 3.36 12.06 17.79; H147 4.77 10.84 16.62; H148 3.49 8.71 17.64; H149 2.07 9.65 19.68; H150 2.11 12.34 19.58; H151 3.60 13.08 17.51"}, "notes_on_the_results": {"doubts": ["Its saddle wasn't followed down to the reactants and the products."]}}], "rates": {"celsius": [150, 250, 350], "gas_pressure_Pa": 10, "log10_collisions_with_a_site_per_second": [4.3, 4.2, 4.2], "the_whole_molecule": {"vibrations": "estimated", "entropy_of_adsorption_J_per_mol_K_at_250_C_and_1_bar": -155, "desorption": {"log10_prefactor_per_second_at_250_C": 16.1, "arrhenius_activation_energy_eV_at_250_C": {"r²SCAN+rVV10": 0.45, "rev-vdW-DF2": 0.38, "optB88-vdW": 0.52}, "log10_rate_constant_per_second": {"r²SCAN+rVV10": [10.7, 11.7, 12.4], "rev-vdW-DF2": [11.6, 12.5, 13.0], "optB88-vdW": [9.9, 11.1, 11.9], "spread": [1.7, 1.4, 1.1]}}, "log10_share_of_sites_taken_if_it_did_not_react": {"r²SCAN+rVV10": [-6.4, -7.5, -8.2], "rev-vdW-DF2": [-7.3, -8.2, -8.8], "optB88-vdW": [-5.7, -6.9, -7.7], "spread": [1.6, 1.3, 1.1]}}, "reactions": [{"equation": "InCp → C₅H₄In* + H*, by C–H scission", "vibrations": "estimated", "over_its_transition_state_from_the_bound_molecule": {"log10_prefactor_per_second_at_250_C": 11.6, "log10_rate_constant_per_second": {"r²SCAN+rVV10": [-12.6, -8.0, -4.8], "rev-vdW-DF2": [-11.8, -7.3, -4.3], "optB88-vdW": [-9.1, -5.2, -2.5], "spread": [3.5, 2.8, 2.3]}}, "log10_rate_per_site_per_second_if_it_were_the_only_reaction": {"r²SCAN+rVV10": [-19.0, -15.5, -13.1], "rev-vdW-DF2": [-19.1, -15.6, -13.1], "optB88-vdW": [-14.8, -12.1, -10.2], "spread": [4.3, 3.5, 2.9]}}, {"equation": "[C₆H₅N]H* + InCp → [C₆H₅N]In* + CpH, where the inhibitor's group is in square brackets", "vibrations": "estimated", "over_its_transition_state_from_the_bound_molecule": {"log10_prefactor_per_second_at_250_C": 13.3, "arrhenius_activation_energy_eV_at_250_C": {"r²SCAN+rVV10": 1.54, "rev-vdW-DF2": 1.51, "optB88-vdW": 1.52}, "log10_rate_constant_per_second": {"r²SCAN+rVV10": [-5.1, -1.6, 0.8], "rev-vdW-DF2": [-4.7, -1.3, 1.0], "optB88-vdW": [-4.8, -1.4, 1.0], "spread": [0.4, 0.3, 0.2]}}, "log10_reverse_rate_constant_per_second": {"r²SCAN+rVV10": [5.1, 6.5, 7.6], "rev-vdW-DF2": [4.9, 6.4, 7.5], "optB88-vdW": [4.5, 6.1, 7.2], "spread": [0.6, 0.4, 0.4]}, "desorption_of_its_by_product": {"log10_prefactor_per_second_at_250_C": 16.4, "arrhenius_activation_energy_eV_at_250_C": {"r²SCAN+rVV10": 0.4, "optB88-vdW": 0.46}, "log10_rate_constant_per_second": {"r²SCAN+rVV10": [11.6, 12.5, "at once"], "rev-vdW-DF2": [12.5, "at once", "at once"], "optB88-vdW": [10.9, 12.0, 12.7], "spread": [1.6, null, null]}}, "log10_chance_that_a_colliding_molecule_reacts_before_it_leaves": {"r²SCAN+rVV10": [-15.8, -13.3, -11.6], "rev-vdW-DF2": [-16.3, -13.8, -12.0], "optB88-vdW": [-14.8, -12.5, -10.9], "spread": [1.5, 1.3, 1.1]}, "log10_rate_per_site_per_second_if_it_were_the_only_reaction": {"r²SCAN+rVV10": [-11.5, -9.1, -7.4], "rev-vdW-DF2": [-12.0, -9.5, -7.8], "optB88-vdW": [-10.5, -8.3, -6.8], "spread": [1.5, 1.2, 1.0]}}]}}, "on_the_layer_with_one_molecule_missing": {"the_layer_alone": {"room_above_the_roomiest_site_Å": 3.7, "work_function_eV": 3.27, "dipole_e_Å": 1.34}, "binding": {"value": {"quantity": "adsorption energy of the whole precursor, which is negative where it binds", "eV": {"r²SCAN+rVV10": -1.9, "optB88-vdW": -1.65, "rev-vdW-DF2": -1.68}, "agreement": "The slab's 3 methods with dispersion agree on the sign, and span 0.25 eV, or 13% of r²SCAN+rVV10's value."}, "held_by": "bonding of its In to the face's Mo, bonding of its C to the face's Mo and bonding of its H to the face's Mo", "shortest_distances_Å": {"its In to the face's Mo": 2.73}, "height_of_its_In_above_the_undisturbed_layer's_highest_heavy_atom_Å": 0.0, "bader_charge_of_the_bound_molecule_e": -0.79}, "reactions": [{"sort": "scission of its In–C₅H₅ bond", "equation": "InCp → In* + C₅H₅*", "outcome": "DFT converged a saddle, which in the learned potential leads from the whole precursor to the products. On the way in between the inhibitors, the potential found no hump that lay above both its own top of the reaction and a level 1.1 eV under the gas.", "values": [{"quantity": "energy of the saddle, from the layer and the gas apart", "eV": {"r²SCAN+rVV10": -1.58, "optB88-vdW": -1.09, "rev-vdW-DF2": -1.21}, "agreement": "The slab's 3 methods with dispersion agree on the sign, and span 0.49 eV, or 31% of r²SCAN+rVV10's value."}, {"quantity": "barrier, from the bound precursor to the saddle", "eV": {"r²SCAN+rVV10": 0.32, "optB88-vdW": 0.56, "rev-vdW-DF2": 0.47}, "agreement": "The slab's 3 methods with dispersion span 0.24 eV, or 75% of r²SCAN+rVV10's value."}, {"quantity": "that top less the same reaction's on the clean face, each from its own reactants apart, in its own cell and at its own best site, which needn't be the same one", "eV": {"r²SCAN+rVV10": 1.01, "optB88-vdW": 1.14, "rev-vdW-DF2": 1.09}, "agreement": "The slab's 3 methods with dispersion agree on the sign, and span 0.13 eV, or 13% of r²SCAN+rVV10's value."}, {"quantity": "reaction energy with all the products on the surface, from the layer and the gas apart", "eV": {"r²SCAN+rVV10": -2.17, "optB88-vdW": -1.52, "rev-vdW-DF2": -1.77}, "agreement": "The slab's 3 methods with dispersion agree on the sign, and span 0.65 eV, or 30% of r²SCAN+rVV10's value."}], "states": [{"state": "the reaction's top", "energy_eV": -1.58, "lengths_Å": {"In128–C129": 2.72, "In128–C130": 2.82, "In128–C131": 4.06, "In128–C132": 4.76, "In128–C133": 4.11, "In128–Mo87": 2.71, "C133–Mo77": 2.37}, "height_of_its_In_above_the_undisturbed_layer's_highest_heavy_atom_Å": 0.2, "bonded_neighbours_Å": {"Mo77": "H138 2.07, C133 2.37, 10 Mo at 2.63 to 3.16", "Mo87": "10 Mo at 2.58 to 3.25, In128 2.71", "In128": "C119 2.70, C129 2.72, Mo87 2.71, Mo86 3.24, Mo82 3.26", "C129": "H134 1.09, C130 1.46, C133 1.49, Mo82 2.39, In128 2.72", "C130": "H135 1.08, C131 1.36, C129 1.46", "C131": "H136 1.08, C130 1.36, C132 1.44", "C132": "H137 1.08, C131 1.44, C133 1.49, Mo78 2.20", "C133": "H138 1.13, C132 1.49, C129 1.49, Mo77 2.37, Mo78 2.44, Mo82 2.51"}, "bader_charges_e": {"Mo77": 0.12, "Mo87": -0.13, "In128": 0.37, "C129": -0.28, "C130": -0.11, "C131": -0.07, "C132": -0.23, "C133": -0.38}, "work_function_eV": 3.36, "dipole_e_Å": 1.26}, {"state": "the products on the surface", "energy_eV": -2.17, "lengths_Å": {"In128–C129": 3.47, "In128–C130": 3.17, "In128–C131": 4.57, "In128–C132": 5.46, "In128–C133": 4.92, "In128–Mo87": 2.74, "C133–Mo77": 2.41}, "height_of_its_In_above_the_undisturbed_layer's_highest_heavy_atom_Å": 0.3, "bonded_neighbours_Å": {"Mo77": "C133 2.41, 10 Mo at 2.60 to 3.15", "Mo87": "10 Mo at 2.58 to 3.25, In128 2.74", "In128": "H101 2.19, C95 2.63, Mo87 2.74, Mo69 3.38, Mo86 3.42", "C129": "H134 1.09, C130 1.46, C133 1.47, Mo82 2.15", "C130": "H135 1.08, C129 1.46, C131 1.46, Mo83 2.41, Mo82 2.56", "C131": "H136 1.08, C132 1.45, C130 1.46, Mo83 2.38, Mo78 2.54", "C132": "H137 1.08, C131 1.45, C133 1.47, Mo78 2.14", "C133": "H138 1.11, C129 1.47, C132 1.47, Mo77 2.41, Mo78 2.55, Mo82 2.59"}, "bader_charges_e": {"Mo77": 0.12, "Mo87": -0.12, "In128": 0.35, "C129": -0.23, "C130": -0.24, "C131": -0.25, "C132": -0.21, "C133": -0.32}, "work_function_eV": 3.32, "dipole_e_Å": 1.29}], "positions_Å": {"the reaction's top": "Mo77 -1.09 10.30 12.60; Mo78 -1.62 7.57 12.66; Mo82 -3.82 9.64 12.77; Mo86 -6.11 11.79 12.78; Mo87 -6.46 9.12 12.52; C119 -6.16 12.28 14.90; In128 -6.05 9.59 15.16; C129 -3.33 9.48 15.11; C130 -3.66 8.28 15.88; C131 -2.75 7.29 15.67; C132 -1.66 7.78 14.85; C133 -2.02 9.17 14.46; H134 -3.43 10.46 15.57; H135 -4.49 8.19 16.57; H136 -2.78 6.31 16.12; H137 -0.67 7.53 15.17; H138 -1.23 9.96 14.63"}}], "not_searched": ["No further reaction was searched, since in the learned potential the precursor reacts freely with the face itself."], "rates": {"celsius": [150, 250, 350], "gas_pressure_Pa": 10, "log10_collisions_with_a_site_per_second": [4.3, 4.2, 4.2], "the_whole_molecule": {"vibrations": "estimated", "entropy_of_adsorption_J_per_mol_K_at_250_C_and_1_bar": -173, "desorption": {"log10_prefactor_per_second_at_250_C": 17.0, "arrhenius_activation_energy_eV_at_250_C": {"r²SCAN+rVV10": 1.85, "rev-vdW-DF2": 1.63, "optB88-vdW": 1.6}, "log10_rate_constant_per_second": {"r²SCAN+rVV10": [-5.0, -0.8, 2.1], "rev-vdW-DF2": [-2.4, 1.3, 3.8], "optB88-vdW": [-2.0, 1.6, 4.1], "spread": [3.0, 2.4, 2.0]}}, "log10_share_of_sites_taken_if_it_did_not_react": {"r²SCAN+rVV10": [0.0, 0.0, 0.0], "rev-vdW-DF2": [0.0, 0.0, -0.1], "optB88-vdW": [0.0, 0.0, -0.3], "spread": [0.0, 0.0, 0.3]}}, "reactions": [{"equation": "InCp → In* + C₅H₅*", "note": "By r²SCAN+rVV10 at 150 °C its product mostly falls back, so its rate rests on the assumed further step, and would be higher if that is quicker, as when its parts move apart on the metal or one of them desorbs.", "vibrations": "estimated", "over_its_transition_state_from_the_bound_molecule": {"log10_prefactor_per_second_at_250_C": 12.3, "arrhenius_activation_energy_eV_at_250_C": {"r²SCAN+rVV10": 0.31, "rev-vdW-DF2": 0.46, "optB88-vdW": 0.55}, "log10_rate_constant_per_second": {"r²SCAN+rVV10": [8.6, 9.3, 9.8], "rev-vdW-DF2": [6.8, 7.9, 8.6], "optB88-vdW": [5.7, 7.0, 7.8], "spread": [2.9, 2.3, 2.0]}}, "log10_reverse_rate_constant_per_second": {"r²SCAN+rVV10": [7.1, 8.4, 9.3], "rev-vdW-DF2": [7.5, 8.7, 9.6], "optB88-vdW": [8.9, 9.9, 10.5], "spread": [1.8, 1.5, 1.2]}, "log10_rate_of_first_reaching_its_product_per_site_per_second": {"r²SCAN+rVV10": [4.3, 4.2, 4.2], "rev-vdW-DF2": [4.3, 4.2, 4.2], "optB88-vdW": [4.3, 4.2, 4.2], "spread": [0.0, 0.0, 0.0]}, "log10_rate_per_site_per_second": {"r²SCAN+rVV10": [1.5, 0.9, 0.5], "rev-vdW-DF2": [-0.7, -0.9, -1.1], "optB88-vdW": [-3.2, -2.9, -2.9], "spread": [4.7, 3.8, 3.4]}}]}}, "run_times": ["annealing of the layer with the learned potential PET-MAD and D3(BJ), 2 runs (127 to 140 atoms): 355 to 423 s each on 16 vCPUs (AMD EPYC).", "search for the precursor's poses on the layer with the learned potential PET-MAD and D3(BJ), 2 runs (138 to 151 atoms): 644 to 896 s each on 16 vCPUs (AMD EPYC).", "search for the precursor's reaction in the layer with the learned potential PET-MAD and D3(BJ), 4 runs (138 to 151 atoms): 1,565 to 3,276 s each on 16 vCPUs (AMD EPYC, Intel Xeon).", "r²SCAN+rVV10 relaxation of a molecule in the DFT code, with the learned potential PET-MAD choosing the steps, 2 runs (11 atoms): 38 to 56 s each on 8 vCPUs (AMD EPYC, Intel Xeon).", "r²SCAN+rVV10 single point of a molecule in the DFT code, with a search for lower electronic states, 2 runs (11 atoms): 82 to 103 s each on 8 vCPUs (Intel Xeon).", "r²SCAN+rVV10 relaxation, with the learned potential PET-MAD choosing the steps, 13 runs (127 to 151 atoms): 79 to 1,099 s each on 16 vCPUs (AMD EPYC, Intel Xeon).", "anneals by molecular dynamics, and relaxations with a learned potential, and not DFT, 7 runs (138 to 151 atoms): 143 to 204 s each on one shared H100.", "r²SCAN+rVV10 single point, with a search for lower electronic states, 11 runs (127 to 151 atoms): 966 to 3,352 s each on 16 vCPUs (AMD EPYC, Intel Xeon).", "r²SCAN+rVV10 search for a saddle in the DFT code, with the learned potential PET-MAD choosing the steps, 4 runs (138 to 151 atoms): 805 to 1,101 s each on 16 vCPUs (Intel Xeon).", "rev-vdW-DF2 single point, with a search for lower electronic states, 11 runs (127 to 151 atoms): 529 to 1,603 s each on 16 vCPUs (AMD EPYC, Intel Xeon).", "optB88-vdW single point, with a search for lower electronic states, 11 runs (127 to 151 atoms): 434 to 1,606 s each on 16 vCPUs (AMD EPYC, Intel Xeon).", "rev-vdW-DF2 single point of a molecule in the DFT code, with a search for lower electronic states, 2 runs (11 atoms): 14 to 65 s each on 8 vCPUs (AMD EPYC, Intel Xeon).", "optB88-vdW single point of a molecule in the DFT code, with a search for lower electronic states, 2 runs (11 atoms): 13 to 61 s each on 8 vCPUs (AMD EPYC, Intel Xeon)."]}